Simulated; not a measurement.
{"material": "KTaO₃/PbTiO₃ on KTaO₃(001)", "family": "junctions of perovskite oxides", "design": {"substrate": "KTaO3", "face": "001", "first": "KTaO3", "second": "PbTiO3"}, "junction": "KTaO₃/PbTiO₃ on KTaO₃(001)", "structure": "perovskite", "substrate": "KTaO₃", "face": "(001)", "method": {"program": "dft", "version": "0.2.0 for most permittivities and relaxations of superlattices", "settings": "PAW at 520 eV. Each layer is relaxed in r²SCAN as a strained bulk crystal. Its band edges are those of a dielectric-dependent hybrid, which is PBE0 with its share of exact exchange set once to the inverse of the layer's electronic permittivity in r²SCAN. r²SCAN adds the shifts from a finer k-mesh and from spin–orbit coupling. The potentials at the atoms of an r²SCAN superlattice line up the two layers, whose middles are held while the interfaces relax, and the barriers are the mean of its two interfaces'."}, "check_against_measurements": {"summary": "The barrier for holes was compared with five measured junctions (Schafranek et al., 2011; Treske et al., 2015; Baniecki et al., 2017; Kim et al., 2019; Hoffmann et al., 2026), which are too few for a verdict. Two of the five are photoemission values that their authors think 0.3 and 0.4 eV too small, and two more junctions were left out since laboratories disagree. Its mean error was 0.58 eV in a value, more than the measured values' mean size of 0.34 eV, and 0.43 eV in a change between two junctions, which beats predicting no change (0.73 eV) only through one of the five. Two barriers calculated as 1.1 eV were measured as 0.16 and 0.30 eV, and one calculated as −0.54 eV as 0.15 eV. HSE06, which hadn't been chosen beforehand, did better on the same five, with 0.37 eV in a value and 0.16 eV in a change. The barrier for electrons did worse than predicting no change, with a mean error of 1.2 eV on six junctions, whose values were derived from valence offsets and gaps, or from tunnelling fits that their authors call underestimates (Kim et al., 2017 and 2019; Cho et al., 2021). Alloys and the gaps are unchecked.", "properties": {"barrier for holes": {"bar": "missed, with too few cases, an error in a change of 0.43 eV, against a bar of 0.35 and 0.73 for predicting no change, and an error in a value of 0.58 eV, against a bar of 0.17", "least_change_taken_as_resolved": "0.75 eV"}}, "failed": {"barrier for electrons": "an error in a change of 0.83 eV, against a bar of 0.13 and 0.27 for predicting no change"}}, "warnings": "An alloy is one small ordered cell, the interfaces are undoped, and the atoms don't vibrate. Whether a layer could be grown, or would relax its strain, separate or take another structure, is untested. Each bulk layer keeps a centre of inversion, so a ferroelectric is calculated unpolarised. The superlattice's free planes can polarise. In five junctions with a titanate, barring their moves in the plane changed the r²SCAN line-up by up to 0.05 eV. Relaxed in the DFT code's r²SCAN, eleven alloys' lattice constants lay from 0.1% below to 0.8% above the interpolated ones, so an alloy's strains can be out by that much. Two B cations in equal amounts are in rock-salt order, whose gap may be far from a random alloy's. The layers share an AO plane at one interface and a BO₂ plane at the other, and the barriers are the mean of the two. Those planes leave no charge even where the cations' valences differ, so any electron gas is left out.", "definitions": "The barrier for electrons is the second layer's conduction edge less the first's, and that for holes is the first's valence edge less the second's. Of the four methods, the last is the result, and the only one that the check against measurements speaks of. The substrate only sets the lattice in the plane. Strain is positive under tension, against a lattice that in an alloy is interpolated linearly between calculated ones.", "barriers_from_the_first_layer_into_the_second_eV": {"r²SCAN": {"electrons": -0.226, "holes": -0.635}, "HSE06": {"electrons": -0.058, "holes": -0.939}, "dielectric-dependent hybrid": {"electrons": -0.332, "holes": -1.194}, "that hybrid with spin–orbit coupling": {"electrons": -0.22, "holes": -1.187}}, "calculated_alignment": "straddling (type I)", "layers": [{"material": "KTaO₃", "is_an_ordered_model_of_an_alloy": false, "strains_along_the_cell_vectors_in_the_plane_percent": [0.0, 0.0], "principal_strains_in_the_plane_percent": [0.0, 0.0], "strain_along_the_growth_percent": -0.0, "mean_bonds_A": {"Ta–O": 1.995}, "mean_B_O_B_angles_degrees": {"in the plane": 180.0, "across the plane": 180.0}, "electronic_permittivity_r2scan": 4.91, "share_of_exact_exchange": 0.204, "orbitals_of_the_edges_r2scan": {"valence": {"O 2p": 1.0}, "conduction": {"Ta 5d": 1.0}}, "gap_eV": {"r²SCAN": 2.626, "HSE06": 3.579, "dielectric-dependent hybrid": 3.922, "that hybrid with spin–orbit coupling": 3.775}, "structure_before_relaxing_A": {"symbols": ["O", "O", "O", "O", "O", "O", "O", "O", "O", "O", "O", "O", "Ta", "Ta", "Ta", "Ta", "K", "K", "K", "K"], "cell": [[5.643, 0.0, 0.0], [0.0, 5.643, 0.0], [0.0, 0.0, 7.98]], "positions": [[1.269675, 1.551825, -0.19951], [4.091175, 1.269675, 0.19951], [1.551825, 4.373325, -0.19951], [4.373325, 4.091175, 0.19951], [0.282136, 0.0, 1.995], [2.539364, 2.8215, 1.995], [1.269675, 1.551825, 4.18951], [4.091175, 1.269675, 3.79049], [1.551825, 4.373325, 4.18951], [4.373325, 4.091175, 3.79049], [-0.282136, 0.0, 5.985], [3.103636, 2.8215, 5.985], [0.0, 0.0, 0.0], [2.8215, 2.8215, 0.0], [0.0, 0.0, 3.99], [2.8215, 2.8215, 3.99], [2.8215, 0.0, 1.995], [0.0, 2.8215, 1.995], [2.8215, 0.0, 5.985], [0.0, 2.8215, 5.985]]}, "structure_after_relaxing_A": {"symbols": ["O", "O", "O", "O", "O", "O", "O", "O", "O", "O", "O", "O", "Ta", "Ta", "Ta", "Ta", "K", "K", "K", "K"], "cell": [[5.643, 0.0, 0.0], [0.0, 5.643, 0.0], [0.0, 0.0, 7.979833]], "positions": [[1.410542, 1.410984, 7.979311], [4.232042, 1.410516, 0.000522], [1.410958, 4.232484, 7.979311], [4.232458, 4.232016, 0.000522], [0.000791, -5.2e-05, 1.994958], [2.820709, 2.821448, 1.994958], [1.410542, 1.410984, 3.990439], [4.232042, 1.410516, 3.989395], [1.410958, 4.232484, 3.990439], [4.232458, 4.232016, 3.989395], [5.642209, 5.2e-05, 5.984875], [2.822291, 2.821552, 5.984875], [0.0, -0.0, 0.0], [2.8215, 2.8215, 0.0], [0.0, -0.0, 3.989917], [2.8215, 2.8215, 3.989917], [2.821659, -0.000217, 1.994958], [-0.000159, 2.821283, 1.994958], [2.821341, 0.000217, 5.984875], [0.000159, 2.821717, 5.984875]]}}, {"material": "PbTiO₃", "is_an_ordered_model_of_an_alloy": false, "strains_along_the_cell_vectors_in_the_plane_percent": [1.42, 1.42], "principal_strains_in_the_plane_percent": [1.42, 1.42], "strain_along_the_growth_percent": -1.2, "mean_bonds_A": {"Ti–O": 1.982}, "mean_B_O_B_angles_degrees": {"in the plane": 173.6, "across the plane": 171.4}, "electronic_permittivity_r2scan": 7.62, "share_of_exact_exchange": 0.131, "orbitals_of_the_edges_r2scan": {"valence": {"O 2p": 0.74, "Pb 6s": 0.259}, "conduction": {"Ti 3d": 0.998}}, "gap_eV": {"r²SCAN": 1.765, "HSE06": 2.583, "dielectric-dependent hybrid": 2.396, "that hybrid with spin–orbit coupling": 2.368}, "structure_before_relaxing_A": {"symbols": ["O", "O", "O", "O", "O", "O", "O", "O", "O", "O", "O", "O", "Ti", "Ti", "Ti", "Ti", "Pb", "Pb", "Pb", "Pb"], "cell": [[5.643, 0.0, 0.0], [0.0, 5.643, 0.0], [0.0, 0.0, 7.802716]], "positions": [[1.269675, 1.551825, -0.19506], [4.091175, 1.269675, 0.19506], [1.551825, 4.373325, -0.19506], [4.373325, 4.091175, 0.19506], [0.282161, 0.0, 1.950679], [2.539339, 2.8215, 1.950679], [1.269675, 1.551825, 4.096418], [4.091175, 1.269675, 3.706298], [1.551825, 4.373325, 4.096418], [4.373325, 4.091175, 3.706298], [-0.282161, 0.0, 5.852037], [3.103661, 2.8215, 5.852037], [0.0, 0.0, 0.0], [2.8215, 2.8215, 0.0], [0.0, 0.0, 3.901358], [2.8215, 2.8215, 3.901358], [2.8215, 0.0, 1.950679], [0.0, 2.8215, 1.950679], [2.8215, 0.0, 5.852037], [0.0, 2.8215, 5.852037]]}, "structure_after_relaxing_A": {"symbols": ["O", "O", "O", "O", "O", "O", "O", "O", "O", "O", "O", "O", "Ti", "Ti", "Ti", "Ti", "Pb", "Pb", "Pb", "Pb"], "cell": [[5.643, 0.0, 0.0], [0.0, 5.643, 0.0], [0.0, 0.0, 7.774371]], "positions": [[1.410413, 1.411057, 7.66237], [4.231913, 1.410443, 0.112001], [1.411087, 4.232557, 7.66237], [4.232587, 4.231943, 0.112001], [0.146662, -0.00026, 1.943593], [2.674838, 2.82124, 1.943593], [1.410413, 1.411057, 3.999187], [4.231913, 1.410443, 3.775184], [1.411087, 4.232557, 3.999187], [4.232587, 4.231943, 3.775184], [5.496338, 0.00026, 5.830778], [2.968162, 2.82176, 5.830778], [0.0, 0.0, 0.0], [2.8215, 2.8215, 0.0], [-0.0, 0.0, 3.887185], [2.8215, 2.8215, 3.887185], [2.840936, 0.000621, 1.943593], [-0.019436, 2.822121, 1.943593], [2.802064, -0.000621, 5.830778], [0.019436, 2.820879, 5.830778]]}}], "superlattice": {"thicknesses_A": {"KTaO₃": 21.9, "PbTiO₃": 25.3}, "atoms_held": [1, 3, 6, 8, 11, 14, 17, 20, 23, 26, 29, 31, 34, 36, 39, 42, 45, 48, 51, 53, 56, 59, 63, 66, 70, 73, 76, 79, 82, 85, 89, 92, 95, 98, 102, 105, 108, 111, 115, 118], "structure_before_relaxing_A": {"symbols": ["O", "O", "O", "O", "O", "O", "O", "O", "O", "O", "O", "O", "O", "O", "O", "O", "O", "O", "O", "O", "O", "O", "O", "O", "O", "O", "O", "O", "O", "O", "O", "O", "O", "Ta", "Ta", "Ta", "Ta", "Ta", "Ta", "Ta", "Ta", "Ta", "Ta", "Ta", "K", "K", "K", "K", "K", "K", "K", "K", "K", "K", "K", "O", "O", "O", "O", "O", "O", "O", "O", "O", "O", "O", "O", "O", "O", "O", "O", "O", "O", "O", "O", "O", "O", "O", "O", "O", "O", "O", "O", "O", "O", "O", "O", "O", "O", "O", "O", "O", "O", "O", "Ti", "Ti", "Ti", "Ti", "Ti", "Ti", "Ti", "Ti", "Ti", "Ti", "Ti", "Ti", "Ti", "Pb", "Pb", "Pb", "Pb", "Pb", "Pb", "Pb", "Pb", "Pb", "Pb", "Pb", "Pb", "Pb"], "cell": [[5.643, 0.0, 0.0], [0.0, 5.643, 0.0], [0.0, 0.0, 47.211246]], "positions": [[1.410542, 1.410984, 47.210724], [1.410542, 1.410984, 7.979311], [1.410542, 1.410984, 15.959144], [4.232042, 1.410516, 7.980355], [4.232042, 1.410516, 15.960188], [1.410958, 4.232484, 47.210724], [1.410958, 4.232484, 7.979311], [1.410958, 4.232484, 15.959144], [4.232458, 4.232016, 7.980355], [4.232458, 4.232016, 15.960188], [0.000791, 5.642948, 1.994958], [0.000791, 5.642948, 9.974791], [0.000791, 5.642948, 17.954624], [2.820709, 2.821448, 1.994958], [2.820709, 2.821448, 9.974791], [2.820709, 2.821448, 17.954624], [1.410542, 1.410984, 3.990439], [1.410542, 1.410984, 11.970272], [1.410542, 1.410984, 19.950105], [4.232042, 1.410516, 3.989395], [4.232042, 1.410516, 11.969228], [4.232042, 1.410516, 19.949061], [1.410958, 4.232484, 3.990439], [1.410958, 4.232484, 11.970272], [1.410958, 4.232484, 19.950105], [4.232458, 4.232016, 3.989395], [4.232458, 4.232016, 11.969228], [4.232458, 4.232016, 19.949061], [5.642209, 5.2e-05, 5.984875], [5.642209, 5.2e-05, 13.964708], [2.822291, 2.821552, 5.984875], [2.822291, 2.821552, 13.964708], [2.822291, 2.821552, 21.944541], [-0.0, -0.0, -0.0], [-0.0, -0.0, 7.979833], [-0.0, -0.0, 15.959666], [2.8215, 2.8215, 7.979833], [2.8215, 2.8215, 15.959666], [-0.0, -0.0, 3.989917], [-0.0, -0.0, 11.96975], [-0.0, -0.0, 19.949583], [2.8215, 2.8215, 3.989917], [2.8215, 2.8215, 11.96975], [2.8215, 2.8215, 19.949583], [2.821659, 5.642783, 1.994958], [2.821659, 5.642783, 9.974791], [2.821659, 5.642783, 17.954624], [5.642841, 2.821283, 1.994958], [5.642841, 2.821283, 9.974791], [5.642841, 2.821283, 17.954624], [2.821341, 0.000217, 5.984875], [2.821341, 0.000217, 13.964708], [0.000159, 2.821717, 5.984875], [0.000159, 2.821717, 13.964708], [0.000159, 2.821717, 21.944541], [1.410413, 1.411057, 23.776133], [1.410413, 1.411057, 31.550504], [1.410413, 1.411057, 39.324875], [4.231913, 1.410443, 24.000135], [4.231913, 1.410443, 31.774506], [4.231913, 1.410443, 39.548877], [4.231913, 1.410443, 0.112001], [1.411087, 4.232557, 23.776133], [1.411087, 4.232557, 31.550504], [1.411087, 4.232557, 39.324875], [4.232587, 4.231943, 24.000135], [4.232587, 4.231943, 31.774506], [4.232587, 4.231943, 39.548877], [4.232587, 4.231943, 0.112001], [0.146662, 5.64274, 25.831727], [0.146662, 5.64274, 33.606098], [0.146662, 5.64274, 41.380469], [2.674838, 2.82124, 25.831727], [2.674838, 2.82124, 33.606098], [2.674838, 2.82124, 41.380469], [1.410413, 1.411057, 27.887321], [1.410413, 1.411057, 35.661692], [1.410413, 1.411057, 43.436063], [4.231913, 1.410443, 27.663318], [4.231913, 1.410443, 35.437689], [4.231913, 1.410443, 43.21206], [1.411087, 4.232557, 27.887321], [1.411087, 4.232557, 35.661692], [1.411087, 4.232557, 43.436063], [4.232587, 4.231943, 27.663318], [4.232587, 4.231943, 35.437689], [4.232587, 4.231943, 43.21206], [5.496338, 0.00026, 21.944541], [5.496338, 0.00026, 29.718912], [5.496338, 0.00026, 37.493283], [5.496338, 0.00026, 45.267654], [2.968162, 2.82176, 29.718912], [2.968162, 2.82176, 37.493283], [2.968162, 2.82176, 45.267654], [-0.0, -0.0, 23.888134], [-0.0, -0.0, 31.662505], [-0.0, -0.0, 39.436876], [2.8215, 2.8215, 23.888134], [2.8215, 2.8215, 31.662505], [2.8215, 2.8215, 39.436876], [2.8215, 2.8215, 0.0], [-0.0, -0.0, 27.775319], [-0.0, -0.0, 35.54969], [-0.0, -0.0, 43.324061], [2.8215, 2.8215, 27.775319], [2.8215, 2.8215, 35.54969], [2.8215, 2.8215, 43.324061], [2.840936, 0.000621, 25.831727], [2.840936, 0.000621, 33.606098], [2.840936, 0.000621, 41.380469], [5.623564, 2.822121, 25.831727], [5.623564, 2.822121, 33.606098], [5.623564, 2.822121, 41.380469], [2.802064, 5.642379, 21.944541], [2.802064, 5.642379, 29.718912], [2.802064, 5.642379, 37.493283], [2.802064, 5.642379, 45.267654], [0.019436, 2.820879, 29.718912], [0.019436, 2.820879, 37.493283], [0.019436, 2.820879, 45.267654]]}, "structure_after_relaxing_A": {"symbols": ["O", "O", "O", "O", "O", "O", "O", "O", "O", "O", "O", "O", "O", "O", "O", "O", "O", "O", "O", "O", "O", "O", "O", "O", "O", "O", "O", "O", "O", "O", "O", "O", "O", "Ta", "Ta", "Ta", "Ta", "Ta", "Ta", "Ta", "Ta", "Ta", "Ta", "Ta", "K", "K", "K", "K", "K", "K", "K", "K", "K", "K", "K", "O", "O", "O", "O", "O", "O", "O", "O", "O", "O", "O", "O", "O", "O", "O", "O", "O", "O", "O", "O", "O", "O", "O", "O", "O", "O", "O", "O", "O", "O", "O", "O", "O", "O", "O", "O", "O", "O", "O", "Ti", "Ti", "Ti", "Ti", "Ti", "Ti", "Ti", "Ti", "Ti", "Ti", "Ti", "Ti", "Ti", "Pb", "Pb", "Pb", "Pb", "Pb", "Pb", "Pb", "Pb", "Pb", "Pb", "Pb", "Pb", "Pb"], "cell": [[5.643, 0.0, 0.0], [0.0, 5.643, 0.0], [0.0, 0.0, 47.211246]], "positions": [[1.362491, 1.413804, 47.20133], [1.410542, 1.410984, 7.979311], [1.41129, 1.409902, 15.953549], [4.232042, 1.410516, 7.980355], [4.229553, 1.409748, 15.955366], [1.357706, 4.22149, 47.200817], [1.410958, 4.232484, 7.979311], [1.408587, 4.230059, 15.952717], [4.232458, 4.232016, 7.980355], [4.231988, 4.230425, 15.955544], [-0.016647, 5.642875, 2.02004], [0.000791, 5.642948, 9.974791], [0.00273, 5.650889, 17.941673], [2.820235, 2.821645, 2.011279], [2.820709, 2.821448, 9.974791], [2.817033, 2.830226, 17.944951], [1.41117, 1.407053, 4.000252], [1.410542, 1.410984, 11.970272], [1.409242, 1.428835, 19.940725], [4.237332, 1.410953, 4.005304], [4.232042, 1.410516, 11.969228], [4.233124, 1.429186, 19.928855], [1.41032, 4.235518, 4.000853], [1.410958, 4.232484, 11.970272], [1.418842, 4.258578, 19.939284], [4.236078, 4.234008, 4.004792], [4.232458, 4.232016, 11.969228], [4.222444, 4.258172, 19.926852], [5.643321, 0.000325, 5.994165], [5.642209, 5.2e-05, 13.964708], [2.82086, 2.821702, 5.991644], [2.822291, 2.821552, 13.964708], [2.836458, 2.922885, 21.905669], [0.08853, -0.000508, 0.074012], [0.0, 0.0, 7.979833], [0.004029, 0.004566, 15.956363], [2.8215, 2.8215, 7.979833], [2.82513, 2.825768, 15.951703], [0.003234, 0.000688, 4.023527], [0.0, 0.0, 11.96975], [0.004052, -0.052204, 19.943101], [2.826693, 2.822186, 3.981233], [2.8215, 2.8215, 11.96975], [2.826712, 2.751103, 19.933028], [2.839342, 5.645295, 2.005115], [2.821659, 5.642783, 9.974791], [2.823827, 5.630776, 17.936586], [5.671573, 2.821211, 2.006849], [5.642841, 2.821283, 9.974791], [5.645359, 2.81644, 17.938376], [2.821753, 7.6e-05, 5.991947], [2.821341, 0.000217, 13.964708], [0.000976, 2.821712, 5.991793], [0.000159, 2.821717, 13.964708], [0.001736, 2.774781, 21.970151], [1.429631, 1.451019, 23.872126], [1.410413, 1.411057, 31.550504], [1.333714, 1.411197, 39.35799], [4.221498, 1.462906, 23.919516], [4.231913, 1.410443, 31.774506], [4.15971, 1.401524, 39.500027], [4.176667, 1.410016, 0.003076], [1.428293, 4.323838, 23.853097], [1.411087, 4.232557, 31.550504], [1.331312, 4.225282, 39.359645], [4.208639, 4.333601, 23.89682], [4.232587, 4.231943, 31.774506], [4.157845, 4.239424, 39.498902], [4.17416, 4.238046, 0.006295], [0.051904, 5.748334, 25.82759], [0.146662, 5.64274, 33.606098], [-0.073438, 5.639099, 41.381529], [2.761284, 2.937474, 25.824207], [2.674838, 2.82124, 33.606098], [2.656572, 2.817737, 41.387001], [1.398149, 1.497003, 27.834149], [1.410413, 1.411057, 35.661692], [1.315191, 1.4216, 43.353392], [4.244671, 1.486526, 27.714651], [4.231913, 1.410443, 35.437689], [4.138944, 1.39151, 43.306872], [1.415338, 4.313835, 27.845108], [1.411087, 4.232557, 35.661692], [1.316625, 4.219433, 43.351712], [4.2186, 4.303301, 27.723495], [4.232587, 4.231943, 35.437689], [4.142994, 4.247026, 43.307528], [5.620965, 0.012053, 21.902713], [5.527456, 0.085762, 29.718388], [5.496338, 0.00026, 37.493283], [5.50651, -0.00171, 45.2735], [2.933808, 2.901781, 29.717751], [2.968162, 2.82176, 37.493283], [2.722534, 2.818966, 45.277528], [0.008954, -0.13535, 23.878794], [0.0, 0.0, 31.662505], [0.115016, 0.002884, 39.416509], [2.820291, 2.63719, 23.886834], [2.8215, 2.8215, 31.662505], [2.966082, 2.824352, 39.445845], [2.961747, 2.823232, 0.089144], [-0.01103, -0.159551, 27.777258], [0.0, 0.0, 35.54969], [0.149816, 0.000635, 43.309234], [2.839774, 2.663977, 27.77614], [2.8215, 2.8215, 35.54969], [2.976453, 2.823784, 43.352637], [2.819182, -0.277003, 25.8339], [2.840936, 0.000621, 33.606098], [3.091366, 0.008672, 41.377862], [5.660374, 2.538381, 25.815001], [5.623564, 2.822121, 33.606098], [5.90651, 2.829981, 41.385142], [2.835177, 5.42986, 22.101825], [2.805519, 5.443887, 29.727444], [2.802064, 5.642379, 37.493283], [3.047568, 5.650601, 45.258287], [0.021631, 2.622762, 29.721001], [0.019436, 2.820879, 37.493283], [0.28362, 2.823648, 45.272008]]}}, "run_times": ["r²SCAN relaxation of a strained layer in the DFT code, 4 runs (20 atoms): 20 to 51 s each on 16 vCPUs (AMD EPYC, Intel Xeon).", "r²SCAN bands and permittivity of a strained layer in the DFT code, 2 runs (20 atoms): 50 to 64 s each on 16 vCPUs (AMD EPYC).", "r²SCAN, HSE06, dielectric-dependent hybrid and spin–orbit levels of a strained layer in the DFT code, 2 runs (20 atoms): 105 to 257 s each on 16 vCPUs (AMD EPYC, Intel Xeon).", "r²SCAN relaxation of the superlattice (120 atoms): 435 s on 16 vCPUs (AMD EPYC)."]}